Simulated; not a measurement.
{"formula": "Ca3ZnMnO6", "space_group": "R-3c", "property": "band gap", "method": {"name": "HSE06, without phonons or spin–orbit coupling", "program": "dft", "known_error": "In our tests on 44 magnetic insulators of 3d metals, HSE06 missed the measured gap, mostly an edge of absorption, by 0.7 eV on average, and was usually too wide."}, "notes": ["HSE06's band edges were sought on its k-mesh, at points where the ground state's bands lie at or near their edges, and where its own levels pointed to a narrower gap. So a place that symmetry doesn't fix is usually taken from those bands, and is only rough.", "Excitations within a partly filled d shell can absorb light far below this gap.", "Coordinates of k are in the reciprocal axes of the conventional cell.", "The remaining notes are on the crystal's structure and ground state.", "r²SCAN+U can choose the wrong magnetic order, or give one to a crystal that really has none."], "values": {"band_gap_eV": 4.25, "gap_type": "indirect", "valence_top_at": "near k = (0.06, 0.05, 0.84)", "conduction_bottom_at": "Γ", "least_direct_gap_eV": 4.33, "least_direct_gap_at": "zone-boundary point k = (0.5, 0.5, 0)", "sizes_of_the_largest_moments_within_atomic_spheres_μB": {"Mn": 2.61}}, "measured": ["Measured: ordered moment 2.36 μB (for Mn, at 5 K, by neutron diffraction, on a powder)."], "structure": {"cell": {"a": 9.116, "c": 10.588}, "sites": [["Ca", "18e", 0.3624, 0, 0.25], ["Zn", "6a", 0, 0, 0.25], ["Mn", "6b", 0, 0, 0], ["O", "36f", 0.0248, 0.1787, 0.3924]], "relaxed_in": "r²SCAN+U (U = 1.7 eV on Mn)", "starting_structure": "a calculated one from the Materials Project"}, "ground_state": {"method": "r²SCAN+U", "program": "dft", "energy_above_hull_meV_per_atom": 0, "band_gap_eV": 3.02, "magnetic_order": "antiferromagnetic"}, "run_times": {"this_property": ["HSE06 single point with band energies (22 atoms, 3×3×3 k-mesh, bands at 2 k-points, spin-polarised): 1.9 min on 16 vCPUs (AMD EPYC)."]}}